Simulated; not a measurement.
{"formula": "Ag2HgSnSe2S2", "space_group": "Fmm2", "property": "Seebeck coefficient against doping and temperature", "of": {"carriers": "electrons"}, "method": {"name": "Boltzmann equation at a constant relaxation time, on r²SCAN's bands with spin–orbit coupling and without rVV10", "program": "The DFT code and BoltzTraP2 26.3.1", "known_error": "In our tests on six undoped semimetals at 300 K, it had the wrong sign in four, and missed the measured coefficients by 9 to 177 μV/K. In later tests with the DFT code on ScAs and WSi₂, whose bands overlap by over 1 eV, it had the right signs, and missed their small coefficients by up to 7 μV/K. In our tests on 18 doped crystals with gaps under 1 eV in r²SCAN, it missed 76 measured coefficients by 24 μV/K in the median, and nine in ten by under 100."}, "notes": ["BoltzTraP2 interpolated the bands from 204 k-points that symmetry leaves distinct, and misses further points near the edges by about 2 meV.", "The undoped values hang on the gap, and the coefficient above all on the assumption that electrons and holes have the same relaxation time.", "Each mass is that of one parabolic band with as many electrons and the same conductivity or Seebeck coefficient. Those are of the electrons alone, and count the undoped crystal's own among them.", "The values without an axis are for grains of all orientations side by side.", "While one sign of carrier conducts, the coefficient depends on how the relaxation time changes with energy, and not on its length. The second set of values has scattering in proportion to the density of states, which in doped crystals missed measurements by more, nearly always falling short, and sometimes had the wrong sign.", "Doping only moves the Fermi level in the static crystal's bands, which is crude at 10²¹ per cm³. Phonon drag and polarons are left out, and whether the crystal can be so doped or so heated isn't calculated.", "The remaining notes are on the crystal's structure and ground state.", "r²SCAN+rVV10 puts Cu's and Ag's filled d levels too high, so such a compound's gap is typically 0.6 to 1.1 eV too narrow, and can close."], "caution": "Some of these results are doubtful; see the notes after them.", "structure": {"cell": {"a": 8.166, "b": 8.421, "c": 12.063}, "sites": [["Ag", "8b", 0.25, 0.25, 0], ["Hg", "4a", 0, 0, 0.2337], ["Sn", "4a", 0, 0, 0.734], ["Se", "8c", 0, 0.2415, 0.8607], ["S", "8d", 0.2375, 0, 0.6119]], "relaxed_in": "r²SCAN+rVV10", "starting_structure": "a calculated one from the Open Quantum Materials Database"}, "values": {"net_doping_per_cm3": [1e+18, 1e+19, 1e+20, 1e+21], "seebeck_coefficient_microvolt_per_K": {"300 K": [-101, -53, null, null], "600 K": [-69, -92, null, null], "900 K": [-55, -80, null, null]}, "seebeck_coefficient_with_scattering_by_density_of_states_microvolt_per_K": {"300 K": [-51, -4, null, null], "600 K": [-46, -19, null, null], "900 K": [-38, -28, null, null]}, "seebeck_coefficient_by_axis_microvolt_per_K": {"a": {"300 K": [-79, -48, null, null], "600 K": [-14, -76, null, null], "900 K": [6, -38, null, null]}, "b": {"300 K": [-119, -54, null, null], "600 K": [-120, -101, null, null], "900 K": [-107, -111, null, null]}, "c": {"300 K": [-114, -57, null, null], "600 K": [-92, -102, null, null], "900 K": [-80, -98, null, null]}}, "conductivity_over_relaxation_time_1e18_per_ohm_m_s": {"300 K": [0.5, 2.3, null, null], "600 K": [1.3, 2.3, null, null], "900 K": [2.7, 3.2, null, null]}, "conductivity_over_relaxation_time_by_axis_1e18_per_ohm_m_s": {"a": {"300 K": [0.64, 2.5, null, null], "600 K": [1.6, 2.5, null, null], "900 K": [3.2, 3.5, null, null]}, "b": {"300 K": [0.49, 2.5, null, null], "600 K": [1.3, 2.4, null, null], "900 K": [2.7, 3.3, null, null]}, "c": {"300 K": [0.37, 2.0, null, null], "600 K": [1.1, 2.0, null, null], "900 K": [2.3, 2.8, null, null]}}, "undoped_seebeck_coefficient_microvolt_per_K": {"300 K": -76, "600 K": -59, "900 K": -51}, "undoped_seebeck_coefficient_with_scattering_by_density_of_states_microvolt_per_K": {"300 K": -85, "600 K": -50, "900 K": -39}, "undoped_seebeck_coefficient_by_axis_microvolt_per_K": {"a": {"300 K": -20, "600 K": 2, "900 K": 12}, "b": {"300 K": -143, "600 K": -119, "900 K": -106}, "c": {"300 K": -101, "600 K": -85, "900 K": -78}}, "undoped_conductivity_over_relaxation_time_1e18_per_ohm_m_s": {"300 K": 0.33, "600 K": 1.3, "900 K": 2.7}, "undoped_conductivity_over_relaxation_time_by_axis_1e18_per_ohm_m_s": {"a": {"300 K": 0.46, "600 K": 1.6, "900 K": 3.2}, "b": {"300 K": 0.3, "600 K": 1.2, "900 K": 2.6}, "c": {"300 K": 0.23, "600 K": 1.0, "900 K": 2.3}}, "undoped_carriers_of_each_sign_per_cm3": {"300 K": 6.6e+17, "600 K": 4.2e+18, "900 K": 1.3e+19}, "fermi_level_above_the_conduction_band_bottom_eV": {"300 K": [0.07, 0.22, null, null], "600 K": [0.12, 0.2, null, null], "900 K": [0.19, 0.23, null, null]}, "conductivity_mass_in_electron_masses": {"300 K": [0.071, 0.12, null, null], "600 K": [0.11, 0.13, null, null], "900 K": [0.15, 0.16, null, null]}, "seebeck_mass_in_electron_masses": {"300 K": [0.052, 0.083, null, null], "600 K": [0.075, 0.089, null, null], "900 K": [0.1, 0.11, null, null]}, "highest_power_factor_over_relaxation_time_1e10_W_per_m_K2_s": {"300 K": 0.65, "600 K": 2.4, "900 K": 5.6}, "doping_at_that_power_factor_per_cm3": {"300 K": 5e+18, "600 K": 8e+19, "900 K": 9e+19}, "seebeck_coefficient_at_that_power_factor_microvolt_per_K": {"300 K": -67, "600 K": -51, "900 K": -76}, "with_a_coefficient_of_at_least_100_microvolt_per_K": {"highest_power_factor_over_relaxation_time_1e10_W_per_m_K2_s": {"300 K": 0.54}, "doping_at_that_power_factor_per_cm3": {"300 K": 1e+18}, "seebeck_coefficient_at_that_power_factor_microvolt_per_K": {"300 K": -100}}, "gap_of_these_bands_eV": 0.04}, "ground_state": {"method": "r²SCAN+rVV10", "program": "dft", "energy_above_hull_meV_per_atom": 33, "magnetic_order": "none"}, "notes_on_the_results": {"notes": ["The undoped crystal's own electrons and holes change the coefficient by 10 μV/K or more up to 10¹⁸ per cm³ at 300 K, up to 10¹⁹ at 600 K and up to 10¹⁹ at 900 K, and the second set's often at heavier doping and lower temperature too. Those values hang on the gap, and on giving electrons and holes the same relaxation time. r²SCAN usually makes a gap too narrow. HSE06 gives these bands a gap of 0.59 eV.", "The bands have a gap of 0.04 eV, against a gap or overlap of under 0.05 eV without spin–orbit coupling. A narrow gap or an overlap can change much with the method, and these results with it.", "Within 0.3 eV of their bottom, the conduction bands have minima at Γ (one valley).", "If the real crystal has a gap, even HSE06 may leave it too narrow or closed, since the structure was relaxed without one, which can move the bonds that set it.", "A null Seebeck coefficient at one doping is where the Fermi level would lie over 0.5 eV beyond the gap, which wasn't calculated.", "The highest power factor is sought among the dopings of 10¹⁷ to 10²¹ per cm³ that give the coefficient the carriers' own sign, and leave the Fermi level within 0.5 eV of the gap. At 600 and 900 K it is still rising at one of those limits. At 300, 600 and 900 K its coefficient is under 100 μV/K in size, so the carriers' own conduction of heat would leave a poor thermoelectric."]}, "run_times": {"this_property": ["r²SCAN single point, 2 runs (8 atoms): 7 s (45 k-points) and 22 s (384 k-points) on 4 vCPUs (AMD EPYC).", "r²SCAN single point with band energies, 2 runs (8 atoms, 245 k-points): 19 s (bands at 183 k-points) and 30 s (bands at 601 k-points) on 16 vCPUs (AMD EPYC).", "r²SCAN single point with band energies (8 atoms, 245 k-points, bands at 4 k-points): 21 s on 4 vCPUs (AMD EPYC).", "r²SCAN+SOC single point with band energies, 4 runs (8 atoms, 245 k-points): from 21 s (bands at 64 k-points) to 52 s (bands at 110 k-points) on 16 vCPUs (AMD EPYC), summing to 2.1 min.", "BoltzTraP2, band interpolation and Boltzmann transport (8 atoms, 10 bands, 204 irreducible k-points): 13 s on 4 vCPUs (AMD EPYC).", "BoltzTraP2, band interpolation and search for valleys (8 atoms, 10 bands, 204 irreducible k-points): 12 s on 4 vCPUs (AMD EPYC).", "Together these used 52 vCPU-minutes."]}}